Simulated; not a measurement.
{"formula": "MnCu6Ga2", "space_group": "C2/m", "property": "magnetic ground state among collinear orders", "method": {"name": "r²SCAN", "program": "dft", "known_error": "On metals of V to Ni other than oxides and halides in our tests, it told rightly whether a magnet has a net moment or is an antiferromagnet in 82 of 96, made strong magnets' net moments 14% too large on average, and gave moments to 13 of 22 that have no magnetic order. Its competing phases and elements may have used any of our builds. Put on one zero, their energies agreed within 0.13 meV per atom in nine of ten, but about one magnetic run in fifty ended in another state."}, "notes": ["The moments are spins alone, and a site's is that within a sphere whose radius is about 0.4 of its atom's shortest bond.", "A label such as Cu2 counts that element's sites, in the structure's order.", "Plain r²SCAN's moments in the antiferromagnetic metals that we tested were about right where the measured ones are large, but 1 to 2 μB too high where those are about 2 μB or less. Plain r²SCAN also gives moments, small or large, to many metals that have no magnetic order."], "caution": "Some of these results are doubtful; see the notes after them.", "structure": {"cell": {"a": 8.125, "b": 3.733, "c": 7.778, "beta": 95.2}, "sites": [["Mn", "2a", 0, 0, 0], ["Cu", "4i", 0.2249, 0, 0.403], ["Cu", "4i", 0.3107, 0, 0.1042], ["Cu", "4i", 0.3841, 0, 0.7874], ["Ga", "4i", 0.0771, 0, 0.672]], "relaxed_in": "r²SCAN", "starting_structure": "a calculated one from the Alexandria database"}, "values": {"magnetic_order": "antiferromagnetic", "kind_of_order_is_decided_in_this_method": true, "net_moment_μB_per_formula_unit": 0.0, "site_moments_μB": {"Mn": [3.83, -3.83], "Cu2": [0.08, -0.08], "Cu3": [0.04, -0.04]}, "list_of_orders": [{"order": "parallel spins", "energy_meV_per_magnetic_atom": 0}, {"order": "the ground state's order (spins opposed in none of the Mn–Mn pairs at 3.71 Å and half at 7.82 Å)", "energy_meV_per_magnetic_atom": 5.6}, {"order": "spins opposed in none of the Mn–Mn pairs at 3.71 Å and all at 7.82 Å", "energy_meV_per_magnetic_atom": 18.4}, {"order": "spins opposed in half of the Mn–Mn pairs at 3.71 Å and none at 7.82 Å", "energy_meV_per_magnetic_atom": 34}, {"order": "spins opposed in all of the Mn–Mn pairs at 3.71 Å and none at 7.82 Å", "energy_meV_per_magnetic_atom": 36}]}, "ground_state": {"method": "r²SCAN", "program": "dft", "energy_above_hull_meV_per_atom": 85}, "notes_on_the_results": {"notes": ["By their coarse meshes of k-points, the list's energies can be several meV off.", "Spins are parallel out to 7.47 Å, and opposed in half of the Mn–Mn pairs at 7.78 Å and in none at 8.13 Å. The spins form (001) layers 7.7 Å apart, two up and two down.", "This is the lowest state found from nine collinear starts. The list's distances and energies, per Mn, are from rougher runs with fewer k-points, on the structure relaxed from parallel spins. With the two compared states relaxed and with the full k-points, this state lies 6.6 meV per Mn below parallel spins. The list leaves out further states, from +55 up.", "In its magnetic order, a distortion shifts atoms by up to 0.02 Å, which is averaged out in the structure that is given."]}}